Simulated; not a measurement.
{"formula": "Mg2Ir5ZnB2", "space_group": "P4/mbm", "property": "Bader charges", "method": {"name": "r²SCAN, with Bader's analysis of the density", "program": "our DFT code", "known_error": "In our tests on over 100 crystals, our DFT code's and VASP's mean charges of an element differed by 0.01 e in the median, and by about 0.3 e at most, in perchlorates, where our DFT code's match a calculation with all the electrons."}, "notes": ["Sites are numbered by element in the order of the structure's list, and are given only where an element's atoms differ by 0.05 e or more.", "A Bader charge is not an oxidation state: in a salt it's usually smaller, and in an alloy it also counts how the atoms share the space.", "Our own script averages the atoms' charges, and gives any maximum of the density on a bond between two like atoms of a non-metal or metalloid to those atoms.", "Electrons between the atoms, as in an electride, count as an atom's unless the density has a maximum there.", "The values leave out spin–orbit coupling."], "structure": {"cell": {"a": 9.39, "c": 2.919}, "sites": [["Mg", "4g", 0.1767, 0.6767, 0], ["Ir", "2c", 0, 0.5, 0.5], ["Ir", "8j", 0.0707, 0.2152, 0.5], ["Zn", "2a", 0, 0, 0], ["B", "4g", 0.373, 0.873, 0]], "relaxed_in": "r²SCAN", "starting_structure": "a calculated one from the Materials Project"}, "values": {"mean_charges_e": {"Mg": 1.66, "Ir": -0.83, "Zn": 0.46, "B": 0.18}, "charges_of_unlike_sites_e": {"Ir1": -0.77, "Ir2": -0.84}, "mean_basin_volumes_Å3": {"Mg": 5.1, "Ir": 19.2, "Zn": 10.0, "B": 6.2}}, "ground_state": {"method": "r²SCAN", "program": "our DFT code", "energy_above_hull_meV_per_atom": 0, "magnetic_order": "none"}, "run_times": {"this_property": ["Our DFT code, r²SCAN single point with Bader charges (20 atoms, 352 k-points): 26 s on 16 vCPUs (AMD EPYC)."]}}